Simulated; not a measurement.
{"material": "amorphous Ge₅₀Ta₅₀ oxide", "nominal_atomic_percent": {"Ge": 15.38, "O": 69.23, "Ta": 15.38}, "how_its_cells_were_made": "The learned potential PET-MAD-S 1.6 cooled 6 melts of about 104 atoms (starting temperature 3900 to 4300 K) at 85 to 94 K/ps, with its pressure corrected to DFT's, to 45% of their starting temperature, and then to 300 K in a few ps. VASP, in r²SCAN+rVV10 without spin, then relaxed each glass's atoms and volume at 0 K. Springs kept the hot anions from pairing. So fast a quench leaves more disorder than a real glass has, and the composition may really crystallise or unmix.", "cell": "Number 5 of 6. One cell's values scatter about the glass's.", "atoms_in_the_cell": {"Ge": 16, "O": 72, "Ta": 16}, "structure": {"method": "A learned potential's quench, last relaxed in r²SCAN+rVV10 by our DFT code.", "cubic_cell_side_angstrom": 11.309, "positions_angstrom": {"Ge": [[11.07, 5.02, 3.9], [3.59, 10.23, 1.25], [7.51, 0.61, 11.18], [4.73, 5.43, 8.36], [6.78, 7.31, 0.98], [3.41, 2.69, 7.1], [4.49, 1.5, 11.01], [10.2, 11.23, 10.33], [1.76, 8.28, 2.7], [10.58, 8.69, 0.98], [0.47, 7.07, 8.54], [6.67, 0.47, 4.43], [7.52, 2.53, 6.72], [10.53, 9.04, 6.53], [9.88, 3.03, 1.82], [6.77, 3.14, 2.77]], "O": [[9.05, 1.21, 10.61], [8.71, 6.2, 9.48], [2.37, 3.06, 5.73], [5.81, 4.02, 1.64], [0.95, 9.25, 6.55], [3.39, 5.42, 9.68], [5.43, 7.89, 1.82], [10.17, 3.39, 9.11], [6.95, 0.93, 6.12], [8.02, 11.14, 1.37], [4.46, 0.86, 9.43], [5.95, 8.29, 5.55], [5.14, 6.56, 3.92], [2.88, 6.22, 5.32], [10.33, 7.98, 8.01], [5.54, 6.19, 6.92], [10.7, 10.45, 0.57], [2.14, 9.91, 2.16], [6.22, 1.86, 0.12], [7.33, 8.78, 3.47], [9.8, 10.65, 6.71], [3.42, 0.59, 0.69], [10.46, 1.37, 1.68], [7.34, 1.92, 8.35], [6.06, 6.01, 11.29], [1.04, 8.12, 4.25], [4.18, 3.24, 10.95], [3.55, 8.78, 4.44], [9.93, 7.76, 11.04], [5.66, 10.19, 7.57], [5.82, 4.35, 9.19], [8.05, 4.02, 10.84], [3.04, 4.42, 1.79], [9.09, 2.41, 5.94], [8.41, 0.28, 4.0], [1.69, 8.05, 9.37], [7.3, 8.37, 10.97], [5.63, 10.48, 4.6], [10.47, 3.47, 3.39], [0.67, 7.83, 1.4], [2.97, 7.03, 2.56], [8.19, 2.6, 1.89], [7.32, 4.21, 3.99], [3.65, 4.45, 7.31], [9.37, 9.93, 9.52], [0.14, 1.6, 6.96], [0.19, 0.76, 9.58], [2.31, 6.35, 0.19], [4.66, 4.27, 4.41], [11.08, 4.94, 5.65], [9.81, 9.22, 2.53], [4.73, 7.23, 9.03], [8.13, 6.8, 1.94], [10.26, 6.37, 3.25], [6.0, 1.72, 3.41], [4.93, 10.24, 2.3], [1.38, 6.65, 7.1], [1.32, 3.36, 10.53], [0.04, 5.82, 9.65], [6.69, 4.0, 6.5], [2.44, 2.05, 8.4], [0.99, 4.12, 7.78], [1.55, 4.84, 3.9], [10.86, 0.31, 4.11], [6.76, 11.08, 9.86], [4.8, 1.71, 7.02], [10.39, 4.25, 0.68], [3.62, 9.04, 11.21], [7.35, 8.2, 8.14], [7.75, 6.46, 4.89], [9.67, 8.35, 5.23], [3.63, 8.5, 7.08]], "Ta": [[10.23, 0.9, 5.76], [3.44, 5.43, 3.44], [9.59, 11.2, 2.52], [5.37, 8.78, 3.62], [8.72, 7.53, 3.74], [0.63, 2.46, 8.72], [8.55, 8.15, 9.59], [5.58, 8.28, 7.29], [1.61, 4.8, 6.14], [2.63, 4.44, 11.24], [5.91, 0.57, 8.23], [6.18, 5.31, 5.11], [9.79, 4.8, 10.22], [3.19, 7.46, 10.28], [2.35, 8.11, 5.76], [6.26, 4.17, 11.04]]}}, "density": {"method": "The volume that VASP's r²SCAN+rVV10 gave after the learned potential's quench.", "known_error": "It was 4% from the measured density (root mean square) in 45 oxide glasses and dense films.", "g_per_cm3": 5.98}, "thermal_conductivity": {"method": "Calculated by the harmonic theory of Allen and Feldman, in r²SCAN+rVV10 without spin, by our plane-wave PAW DFT code. That relaxed the cell's atoms again at its volume, to 0.003 eV/Å, and found its force constants by perturbation theory, at 500 eV and Γ. They were interpolated to 4×4×4 wavevectors, with the long-ranged forces of the Born charges. A mode's diffusivity sums its couplings to the others by the heat flux, and we gave that sum's delta function a Gaussian's standard deviation of 1.1 meV, which is four spacings of the lower half of the modes. The modes have Bose–Einstein statistics, and the structure is frozen at every temperature. Anharmonicity, the long free paths of sound waves, any electrons' heat and a film's interfaces are left out.", "known_error": "It usually reads low, and it failed its check on films. For about 55 bulk oxide glasses at room temperature, it gave a median 0.8 of the measured value, and 0.65 to 1.1 for eight in ten. About a quarter of those were measured as diffusivities, which we multiplied by our own heat capacities. For 19 oxide and nitride films the median was 0.8 too, but that range was 0.5 to 1.6, and it predicted the changes between one laboratory's films no better than assuming none. In–Zn and In–Ga–Zn oxides read 0.45 to 0.75, and no oxide of Hf or Zr could be checked. Other temperatures are nearly unchecked, and the cold values can be much lower still, as Si₃N₄'s was at 100 K.", "at_300_k_w_per_m_k": 0.603, "along_x_y_and_z_at_300_k_w_per_m_k": [0.539, 0.62, 0.649], "by_temperature_w_per_m_k": {"100 K": 0.334, "150 K": 0.439, "200 K": 0.511, "250 K": 0.563, "300 K": 0.603, "400 K": 0.656, "500 K": 0.687, "600 K": 0.707}}, "dielectric_response": {"method": "Perturbation theory in r²SCAN+rVV10 by our DFT code, on a shifted 2×2×2 mesh, with the ions' part from the harmonic modes at Γ. One soft mode can dominate that part in a cell.", "known_error": "These weren't themselves checked against measurements. In 356 oxide cells both constants were a median 2% above those of a method in VASP, whose static constant erred by about 25% against measured oxides. That one was 1.6 to 1.8 times too high for five of nine films with much La or Zr, and only 0.4 to 0.6 of the four highest measured constants, those of Nb₂O₅, SrTa₂O₆, LaLuO₃ and a bismuth borate.", "electronic_dielectric_constant": 3.65, "static_dielectric_constant": 12.6, "mean_born_charges_e": {"Ge": 3.69, "O": -2.14, "Ta": 5.91}}, "run_times": ["r²SCAN+rVV10 relaxation, perturbation theory with a field and Allen–Feldman sums in our DFT code (104 atoms): 677 s on 16 vCPUs (AMD EPYC)."]}